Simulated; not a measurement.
{"formula": "ScCoNiSn", "space_group": "F-43m", "property": "magnetocrystalline anisotropy and orbital moments", "method": {"name": "r²SCAN with spin–orbit coupling, by second variation with a local stand-in for r²SCAN's exchange–correlation kernel in the spins' response", "program": "dft", "known_error": "We haven't tested its orbital moments against measurements."}, "notes": ["Orbital moments are means over a site's atoms, within atomic spheres, in second variation, and positive where parallel to the atom's spin.", "The finest k-mesh has 729 points, with 46 empty bands and a smearing of 0.1 eV.", "The remaining notes are on the crystal's structure and ground state.", "r²SCAN puts the magnetic metals Cr, Fe and Co too low in energy beside many of their compounds, so one that has been made can seem unstable, most of all where that element is among its competing phases.", "r²SCAN can give a metal moments that are too large, or that the real one lacks, and can choose the wrong order."], "values": {"anisotropy_constant_MJ_per_m3": null, "spin_magnetisation_T": 0.38, "orbital_moments_μB": {"spins along a": {"Sc": -0.004, "Co": 0.054, "Ni": 0.03}}}, "structure": {"cell": {"a": 6.241}, "sites": [["Sc", "4a", 0, 0, 0], ["Co", "4c", 0.25, 0.25, 0.25], ["Ni", "4d", 0.75, 0.75, 0.75], ["Sn", "4b", 0.5, 0.5, 0.5]], "relaxed_in": "r²SCAN", "starting_structure": "a calculated one from the Materials Project"}, "ground_state": {"method": "r²SCAN", "program": "dft", "energy_above_hull_meV_per_atom": 22, "magnetic_order": "ferromagnetic"}, "notes_on_the_results": {"notes": ["Spin–orbit coupling is added to the collinear state by second variation. In r²SCAN the spin moments within atomic spheres are Sc −0.07, Co 1.57, Ni 0.56, Sn 0.04 μB.", "The crystal and its order are cubic, so to second order in the coupling no direction is favoured. The fourth-order constant that is left isn't calculated. In a metal it is usually some hundredths of a MJ/m³, but can be much more where an atom has a large orbital moment."]}, "run_times": {"this_property": ["r²SCAN single point with force-theorem magnetic anisotropy (4 atoms, 9×9×9 k-mesh, spin-polarised): 30 s on 4 vCPUs (AMD EPYC)."]}}